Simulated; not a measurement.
{"formula": "MnCrSnCl6", "space_group": "Cc", "property": "Mössbauer parameters", "of": {"nucleus": "119Sn"}, "method": {"name": "r²SCAN+rVV10", "program": "dft", "known_error": "In our tests its isomer shifts missed 27 measured ones by 0.12 mm/s on average, and its splittings were typically a quarter off, and too large for tin(II)."}, "notes": ["The parameters are for atoms at rest. Velocities are for the γ ray of 23.87 keV. They are calculated without the U, on the structure and in the magnetic order that r²SCAN+U+rVV10 gave. The splitting has the sign of eQVzz, for the excited level's tabulated quadrupole moment Q of −132 mb (Stone, IAEA, INDC(NDS)-0833, 2021).", "The hyperfine field rests on the calculated magnetic order, leaves out its orbital and dipolar parts, and isn't given as a value. At Sb in Pd₂MnSb it was 15% too large (Phys. Rev. C 13, OSTI 7362589).", "The isomer shift is against CaSnO₃ or SnO₂, from the density at the nucleus by a straight line that is fitted to the measured shifts of 27 sites. How well it ranks similar crystals hasn't been tested.", "Spin–orbit coupling is left out, which can move the gradients at and beside Sn. In our tests it moved some heavy elements' by next to nothing, and Bi's in Bi₂Se₃ by over half.", "The gradients are those of the magnetic state, whose order, uneven filling of the orbitals or slight distortion can give a site a gradient or an asymmetry that the structure's symmetry forbids.", "The remaining notes are on the crystal's structure and ground state.", "In our tests on five chlorides and bromides, the gap in r²SCAN with a U was up to 1.5 eV too narrow.", "r²SCAN+U+rVV10 can choose the wrong magnetic order, or give one to a crystal that really has none.", "With a U, an order of the d orbitals can distort a crystal far more than it really does."], "caution": "The crystal's structure or ground state is in some doubt; see the notes after the results.", "values": {"sites": {"Sn": {"isomer_shift_mm_per_s": 4.25, "quadrupole_splitting_mm_per_s": -0.4, "Vzz_1e21_V_per_m2": 4.43, "asymmetry": 0.74, "Vzz_axis": "towards a neighbouring Cl", "contact_hyperfine_field_T": null}}}, "structure": {"cell": {"a": 6.361, "b": 11.472, "c": 12.279, "beta": 91.97}, "sites": [["Mn", "4a", 0, 0.1638, 0], ["Cr", "4a", 0.0015, 0.1643, 0.5002], ["Sn", "4a", 0.0182, 0.4971, 0.7487], ["Cl", "4a", 0.1426, 0.0066, 0.3974], ["Cl", "4a", 0.1879, 0.3289, 0.3712], ["Cl", "4a", 0.1889, 0.3204, 0.8823], ["Cl", "4a", 0.3228, 0.1805, 0.6101], ["Cl", "4a", 0.3362, 0.1925, 0.111], ["Cl", "4a", 0.3617, 0.4897, 0.63]], "relaxed_in": "r²SCAN+U+rVV10 (U = 1.7 eV on Mn and 1 eV on Cr)", "starting_structure": "a calculated one from the Alexandria database"}, "ground_state": {"method": "r²SCAN+U+rVV10", "program": "dft", "energy_above_hull_meV_per_atom": 29, "magnetic_order": "antiferromagnetic"}, "notes_on_the_results": {"notes": ["At Sn the calculation gives a contact hyperfine field of size 0.4 T.", "By Löwdin's projections, Sn's valence shell holds 1.94 s and 1.29 p electrons, of which the p orbital along the axis of Vzz holds 0.41 electrons, and the two across it 0.44 each on average. These counts move charge from anions to cations, so they compare only between sites with like neighbours, and to about 0.03 electron. In our tests an imbalance of under 0.2 electron followed the gradient poorly. In a few test crystals an s electron was worth about +3.6 mm/s of shift, and a p electron −0.4.", "The remaining notes are on the crystal's structure and ground state.", "The crystal's relaxation began in space group P-31c with 18 atoms in the primitive cell, and didn't keep that symmetry.", "The electrons with a U may settle in several states, and this is the lowest that a search found in this cell."]}, "run_times": {"this_property": ["r²SCAN+rVV10 single point, 3 runs (18 atoms, spin-polarised): from 53 s (24 k-points) to 3.0 min (108 k-points) on 16 vCPUs (Intel Xeon), summing to 6.8 min.", "r²SCAN+rVV10 single point with electric field gradients (18 atoms, 108 k-points, spin-polarised): 2.4 min on 16 vCPUs (Intel Xeon).", "Together these used 2.4 vCPU-hours."]}}